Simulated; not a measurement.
{"formula": "Sr2CuO2I2", "space_group": "I4/mmm", "property": "one free layer's structure and bands, and the energy to peel it off the crystal", "method": {"name": "r²SCAN+rVV10, with HSE06 for the gap that is marked so", "program": "dft", "known_error": "Layers with moments or a Hubbard U are all but untested against measurement, and in our tests of r²SCAN+rVV10 on others its exfoliation energies lay within the wide scatter of measurements for three crystals and 35% under the one measurement for a fourth, the gaps of 11 monolayers were on average a fifth narrower than tunnelling spectra give on a substrate (which itself narrows them), and the ionisation energies of three dichalcogenides were within 0.15 eV of the usual values on a substrate, so that with the narrow gaps their affinities came out 0.4 to 0.6 eV too large, while wide-gap BN's ionisation energy was 1.5 eV too small. Those tests were all without HSE06."}, "notes": ["The gap is called direct or indirect in the zone of the layer's magnetic cell.", "The layer's other figures leave out spin–orbit coupling.", "The free layer keeps the order of spins that it has within the crystal, and no other was tried.", "The shortest contact between the crystal's layers is I–I.", "The layer was relaxed with about 14 Å of vacuum between its images, keeping its symmetry, and wasn't tested for distortions or unstable vibrations. Its cell is converged to about 0.3% by its stress, with any steps made between relaxations in fixed cells.", "The space group and the ground state are the bulk crystal's, as are the sizes of the errors in the later notes, though their warnings about the method hold for the layer too.", "The remaining notes are on the crystal's structure and ground state.", "Without a U, the gap in r²SCAN+rVV10 of a compound with moments on an open d shell can be several times too narrow.", "r²SCAN+rVV10 can choose the wrong magnetic order, or give one to a crystal that really has none."], "caution": "Some of these results are doubtful; see the notes after them.", "structure": {"free_layer": {"layer_group_in_its_standard_setting": "p4/mmm", "cell": {"a": 5.685, "b": 5.685, "gamma": 90.0}, "columns": ["element", "x", "y", "height_Å", "moment_within_its_sphere_μB"], "atoms": [["Sr", 0.0, 0.0, -1.647, 0.0], ["Sr", 0.5, 0.5, -1.647, 0.0], ["Sr", 0.0, 0.0, 1.647, 0.0], ["Sr", 0.5, 0.5, 1.647, 0.0], ["Cu", 0.0, 0.5, 0.0, 0.5], ["Cu", 0.5, 0.0, 0.0, -0.5], ["O", 0.25, 0.25, 0.0, 0.0], ["O", 0.25, 0.75, 0.0, 0.0], ["O", 0.75, 0.25, 0.0, 0.0], ["O", 0.75, 0.75, 0.0, 0.0], ["I", 0.0, 0.5, -3.39, -0.01], ["I", 0.5, 0.0, -3.39, 0.01], ["I", 0.0, 0.5, 3.39, -0.01], ["I", 0.5, 0.0, 3.39, 0.01]], "relaxed_in": "r²SCAN+rVV10"}, "bulk_crystal": {"cell": {"a": 4.02, "c": 19.825}, "sites": [["Sr", "4e", 0, 0, 0.417], ["Cu", "2a", 0, 0, 0], ["O", "4c", 0, 0.5, 0], ["I", "4e", 0, 0, 0.1703]], "relaxed_in": "r²SCAN+rVV10", "starting_structure": "a calculated one from the Materials Project"}}, "values": {"exfoliation_energy_meV_per_Å2": 16.1, "exfoliation_energy_meV_per_atom": 37, "layer_band_gap_eV": 0.55, "layer_gap_is_direct": false, "layer_least_direct_gap_eV": 0.85, "layer_valence_top_at": "X", "layer_conduction_bottom_at": "M", "layer_band_gap_hse06_eV": 2.3, "layer_band_gap_with_spin_orbit_eV": 0.55, "layer_ionisation_energy_eV": 6.45, "layer_electron_affinity_eV": 5.9, "layer_magnetic_order": "antiferromagnetic", "layer_thickness_between_outermost_nuclei_Å": 6.78, "layer_strain_when_freed_percent": 0.0, "layer_spacing_in_the_crystal_Å": 9.91, "shortest_contact_between_layers_Å": 4.25}, "ground_state": {"method": "r²SCAN+rVV10", "program": "dft", "energy_above_hull_meV_per_atom": 0, "magnetic_order": "antiferromagnetic"}, "notes_on_the_results": {"notes": ["Where the edges lie is less sure than the gap, since other valleys may come close.", "In HSE06, by the DFT code, at the same positions and without spin–orbit coupling, the layer's gap is 2.30 eV. The crystal's gap in HSE06 is 2.28 eV.", "In the DFT code's r²SCAN+rVV10, the layer's gap is 0.55 eV with spin–orbit coupling and 0.55 eV without. The run with the coupling was started with the spins along the layer's normal.", "The cell given is the layer's magnetic one, with 2 times the area of its chemical cell."]}, "run_times": {"this_property": ["r²SCAN+rVV10 single point, 2 runs (14 atoms, 144 k-points, spin-polarised): 18 to 21 s each on 16 vCPUs (AMD EPYC).", "r²SCAN+rVV10 single point, 2 runs (14 atoms, 36 k-points, spin-polarised, cell with vacuum): 28 to 30 s each on 4 vCPUs (AMD EPYC).", "r²SCAN+rVV10 relaxation in a fixed cell, 2 runs (14 atoms, 36 k-points, spin-polarised, cell with vacuum): 15 s (5 steps) and 16 s (3 steps) on 16 vCPUs (AMD EPYC).", "r²SCAN+rVV10 single point with band energies, 13 runs (14 atoms, spin-polarised): from 13 s (36 k-points, bands at 6 k-points, cell with vacuum) to 34 s (36 k-points, bands at 22 k-points, cell with vacuum) on 16 vCPUs (AMD EPYC), summing to 4.6 min.", "HSE06 single point with band energies (14 atoms, 16 k-points, bands at 2 k-points, spin-polarised, cell with vacuum): 37 s on 32 vCPUs (AMD EPYC).", "HSE06 single point with band energies (14 atoms, 36 k-points, bands at 5 k-points, spin-polarised): 55 s on 16 vCPUs (AMD EPYC).", "r²SCAN+rVV10+SOC single point with band energies (14 atoms, 18 k-points, bands at 11 k-points): 2.9 min on 16 vCPUs (AMD EPYC).", "Together these used 2.9 vCPU-hours."]}}